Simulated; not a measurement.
{"formula": "CaSc3Se4", "space_group": "Cmmm", "property": "Bader charges", "method": {"name": "r²SCAN, with Bader's analysis of the density", "program": "our DFT code", "known_error": "In our tests on over 100 crystals, our DFT code's and VASP's mean charges of an element differed by 0.01 e in the median, and by about 0.3 e at most, in perchlorates, where our DFT code's match a calculation with all the electrons."}, "notes": ["A Bader charge is not an oxidation state: in a salt it's usually smaller, and in an alloy it also counts how the atoms share the space.", "Our own script averages the atoms' charges, and gives any maximum of the density on a bond between two like atoms of a non-metal or metalloid to those atoms.", "Electrons between the atoms, as in an electride, count as an atom's unless the density has a maximum there."], "structure": {"cell": {"a": 7.892, "b": 11.125, "c": 3.922}, "sites": [["Ca", "2a", 0, 0, 0], ["Sc", "2b", 0.5, 0, 0], ["Sc", "4f", 0.25, 0.25, 0.5], ["Se", "4h", 0.2608, 0, 0.5], ["Se", "4i", 0, 0.2552, 0]], "relaxed_in": "r²SCAN", "starting_structure": "a calculated one from the Alexandria database"}, "values": {"mean_charges_e": {"Ca": 1.4, "Sc": 1.6, "Se": -1.55}, "mean_basin_volumes_Å3": {"Ca": 12.8, "Sc": 11.9, "Se": 30.9}}, "ground_state": {"method": "r²SCAN", "program": "our DFT code", "energy_above_hull_meV_per_atom": 60, "magnetic_order": "none"}, "run_times": {"this_property": ["Our DFT code, r²SCAN single point with Bader charges (8 atoms, 540 k-points): 30 s on 4 vCPUs (AMD EPYC)."]}}